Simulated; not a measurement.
{"property": "binding of a point defect to a dislocation", "host": "GaAs", "host_structure": "zinc-blende", "dislocation": "Frank partial of vacancy type", "burgers_vector": "1/3⟨111⟩, 3.27 Å long", "line": "⟨110⟩", "fault_plane": "{111}", "core": "Ga core", "form": "a bonding that the learned potential proposed, split or spread over 8 Å", "defect": "interstitial Cu", "series": ["Interstitials at the Frank partial of vacancy type (Ga core) in GaAs, by defect", "Interstitial Cu at the dislocations of GaAs, by dislocation"], "definition": "The defect's energy in the perfect crystal less that at its best place found at the core, each over the same cell without it, so that a positive value means attraction. The defect is defined by the atoms added and removed, and may take any shape. The main value has the Fermi level at the middle of each method's own gap, and on each side the charge that HSE06 makes stable there, among those found. The cores' own bands keep their filling.", "cell": "A periodic cell of 616 atoms, 16.0 Å long along the line, has two straight dislocations of opposite sign, joined by a ribbon of intrinsic stacking fault. Each lies 18 Å from the nearest other, and the cell was strained to cancel its mean stress, except along the line. The two cores are chemically unlike, and can carry opposite charges, which shifts each one's electrostatic potential. One dislocation takes the defect.", "method": "Plane-wave PAW DFT in our DFT code, at 0 K, with no vibrations or spin–orbit coupling. Every run has a cutoff of 330 eV (the middle of its fade, and below the program's default for many elements), with our DFT code's larger frozen core for As, and Gaussian smearing of 0.01 eV. r²SCAN relaxed the structures, at its own lattice. The values in HSE06 and a dielectric-dependent r²SCAN hybrid (8.6% exact exchange, which is 1/ε∞ in r²SCAN) are single points on those. Each supercell's energy follows our DFT code's search for lower electronic states, magnetic ones included. The reference is a perfect supercell of 576 atoms with the same length along the line. Forces are under 0.02 eV/Å, at the k-point (¼, ¼, ¼). Charged cells have Kumagai and Oba's correction, with r²SCAN's static permittivity (a mean of 13.7), and the two cells are aligned by the potential at the atoms farthest from the cores. A charge counts only where our own test finds its carriers bound to the defect, and not spread through the cell or along a core. A carrier that only a hybrid's own relaxation would trap is missed.", "search": "At the core the learned potential PET-MAD made 96 relaxations, from unlike hollows and other places and from random leaps. At each charge of the main search another learned potential relaxed 76 starts. In 184 more in all, the interstitial had changed places with a near atom. DFT relaxed 23 structures: the lowest of those, and at other charges its own lowest and some with a bond opened. The perfect crystal was searched likewise, with 15 in DFT.", "known_errors": "This kind of calculation missed its small check against measurements. In Si, r²SCAN binds neutral O 44% and neutral B 90% more strongly than measured, and neutral Au 53% more weakly, though measurements average over sites. A weaker check of sites, mostly against images of nitride alloys, passed with 9 of 10: in eight cases in GaN, AlN and diamond (four from one experiment) r²SCAN puts the solute on the observed side of the core, as its size alone would, and in GaN it picks the dislocation that gathers more Al, but not the one that gathers more Mg. Binding energies in other hosts, and the charge levels, are unchecked. In 15 repeats, a cell with 1.8 times the atoms changed r²SCAN's binding by 0.025 eV (3%) on average, and by up to 0.08 eV (20%) for a charged dopant in GaAs. In 5, a longer line changed it by 0.016 eV (1%) on average. In 29 random cases, two searches from different seeds, one twice as wide and neither with exchanges of atoms, gave main values within 0.05 eV in 25. For a vacancy and an interstitial in SiC they differed by 0.6 and 0.7 eV (19 and 66%). In 6 cases the energy at some charge differed by over 0.1 eV, so the other charges and the levels are less sure. On 67 bindings in 14 semiconductors, r²SCAN in VASP differed by 0.024 eV (2%) on average, and at most by 0.18 eV (43%), for Cu in InP. That leaves out five in which VASP ended in another spin state, and those in which it gave no value. In 58 tests of r²SCAN, PBEsol and RPBE on small cells, these settings gave forces within 0.5% of those at 600 eV with the default cores.", "doubts": ["A charged defect's binding here includes the electrostatic potential of a charged line, which depends on the distance to the other core, and in a real crystal on its screening."], "charge": {"at_the_core": 1, "in_the_perfect_crystal": 1}, "binding_energy_eV": {"r²SCAN": 0.72, "HSE06": 0.62, "dielectric-dependent r²SCAN hybrid": 0.69}, "agreement": "All find attraction. They span 0.10 eV, or 15% of their mean size.", "by_charge": {"+3": {"r²SCAN at the core": "leaves holes in a band", "r²SCAN in the perfect crystal": "leaves holes in a band"}, "+1": {"r²SCAN at the core": "3 As + 5 Ga at 2.37–2.92 Å, 0.0 μB", "r²SCAN in the perfect crystal": "4 As + 6 Ga at 2.50–2.89 Å, 0.0 μB", "binding_eV": {"r²SCAN": 0.72, "HSE06": 0.62}}, "0": {"r²SCAN at the core": "3 As + 2 Ga at 2.35–2.73 Å, 1.0 μB", "r²SCAN in the perfect crystal": "4 Ga + 3 As at 2.46–2.85 Å, 1.0 μB, and metastable, as freeing carriers to a band gains 0.54 eV"}, "−1": {"r²SCAN at the core": "2 As + 3 Ga at 2.34–2.91 Å, 0.0 μB", "r²SCAN in the perfect crystal": "4 As + 1 Ga at 2.28–2.52 Å, 0.0 μB, and metastable, as freeing carriers to a band gains 0.47 eV"}, "−2": {"r²SCAN at the core": "3 As + 1 Ga at 2.32–2.40 Å, 1.0 μB, but not stable while the clean core is neutral, so the core itself may hold these carriers", "r²SCAN in the perfect crystal": "not calculated"}, "−3": {"r²SCAN at the core": "3 As + 1 Ga at 2.33–2.41 Å, 0.0 μB, but not stable while the clean core is neutral, so the core itself may hold these carriers", "r²SCAN in the perfect crystal": "leaves electrons in a band"}}, "charge_levels": {"about": "Transitions between the charges that count, in eV above the perfect crystal's valence edge, so with no shallow, hydrogen-like ones. HSE06 has only the charges that r²SCAN makes stable in or near its gap, at the core or in the crystal. The core's are given only within the window in which the clean core stays neutral, as judged by the clean array's bands and by opening a bond to trap two carriers.", "r²SCAN": {"crystal's_gap": 0.96, "in_the_perfect_crystal": "none found", "window": [0.09, 0.85], "at_the_core": {"+1/−1": 0.62}, "binding_eV_with_the_Fermi_level_at_the_window's_ends": [0.72, 1.18]}, "HSE06": {"crystal's_gap": 1.36, "in_the_perfect_crystal": "none found", "window": [0.1, 1.22], "at_the_core": {"+1/−1": 0.86}, "binding_eV_with_the_Fermi_level_at_the_window's_ends": [0.62, 1.34]}}, "by_place": {"about": "r²SCAN's binding at each unlike place that it relaxed, with the charge +1 there and in the perfect crystal.", "columns": ["x from the core's middle (Å)", "y", "the clean site's volume (% over the crystal's)", "nearest atoms", "binding (eV)"], "rows": [[0.5, 1.1, 3.0, "3 As + 5 Ga at 2.37–2.92 Å", 0.72], [0.8, 0.9, 5.5, "3 As + 3 Ga at 2.37–2.88 Å", 0.67], [1.1, -1.2, 2.5, "2 As + 4 Ga at 2.37–2.57 Å", 0.64], [5.5, -0.2, 10.7, "3 As + 3 Ga at 2.43–2.63 Å", 0.33]]}, "structures_in_r²SCAN": {"about": "Of the main states. Atoms are given in Å from the guest, with z along the line, and at the core y normal to {111}. The crystal's nearest neighbours are 2.45 Å apart. An interstitial's clean site is the six nearest atoms of the clean cell. A Löwdin charge depends on its basis, and suits only a comparison of the two places.", "clean_core": {"period_ang": 8.02, "in_8.02_ang_of_line": {"rings_of_3_4_5_or_7_atoms": {"4": 2, "5": 7, "7": 6}, "atoms_without_their_four_usual_neighbours": {"As bonded to 5 Ga": 2, "Ga bonded to 3 As and 1 Ga": 6}}, "shortest_and_longest_bonds_ang": {"Ga–As": [2.38, 2.72], "Ga–Ga": [2.4, 2.47]}, "least_and_greatest_bond_angle_deg": [75, 157]}, "at_the_core": {"ang_from_the_core's_middle": 1.3, "side": "away from the extra half-plane (stretched)", "clean_site's_Voronoi_volume_percent_over_the_crystal's": 3.0, "electron's_potential_energy_at_the_clean_site_over_the_far_atoms'_eV": 0.1, "nearest_atoms": "3 As + 5 Ga at 2.37–2.92 Å", "host_atoms_that_moved_over_0.3_bonds": 0, "Lowdin_charge_e": 0.83, "moment_added_to_the_cell_muB": 0.0, "charge_correction_eV": 0.05, "atoms": ["Cu 0.00 0.00 0.00", "As -1.69 -1.65 0.01", "As 1.26 0.83 -2.06", "As 1.26 0.84 2.06", "Ga -0.74 2.12 1.29", "Ga -0.74 2.11 -1.30", "Ga 0.32 -1.40 2.25", "Ga 0.32 -1.40 -2.26", "Ga 2.67 1.18 0.00", "Ga -2.98 -0.95 -2.01", "Ga -2.99 -0.94 2.02", "As -2.95 1.44 -2.01", "As -2.95 1.44 2.01", "Ga 1.28 -3.59 -2.00", "Ga 1.28 -3.59 2.02"]}, "in_the_perfect_crystal": {"nearest_atoms": "4 As + 6 Ga at 2.50–2.89 Å", "host_atoms_that_moved_over_0.3_bonds": 0, "Lowdin_charge_e": 0.84, "moment_added_to_the_cell_muB": 0.0, "charge_correction_eV": 0.05, "atoms": ["Cu 0.00 0.00 0.00", "As 2.36 0.82 0.00", "As -1.18 0.82 -2.04", "As -1.18 0.82 2.05", "As 0.00 -2.51 0.00", "Ga 1.17 1.65 -2.04", "Ga 1.17 1.65 2.04", "Ga -2.36 1.65 0.00", "Ga 2.35 -1.67 0.00", "Ga -1.18 -1.67 -2.04", "Ga -1.18 -1.67 2.04"]}}, "run_times": ["r²SCAN relaxation of the host alone in the dipole's cell, with a search for lower electronic states, in our DFT code (616 atoms): 56 s on one H200.", "a search of a defect's sites and shapes, with the learned potential PET-MAD, 2 runs (576 to 616 atoms): 294 to 493 s each on 16 vCPUs (AMD EPYC, Intel Xeon).", "r²SCAN relaxation of the defect in the dipole's cell, with a search for lower electronic states, in our DFT code, 23 runs (617 atoms): 72 to 296 s each on one H100.", "relaxations with a learned potential, and not DFT, 16 runs (577 to 617 atoms): 5 to 22 s each on one shared H100.", "r²SCAN relaxation of the host after the guest has left, in the dipole's cell, with a search for lower electronic states, in our DFT code, 4 runs (616 atoms): 65 to 97 s each on one H100.", "HSE06 single point of the defect in the dipole's cell, with a search for lower electronic states, in our DFT code, 3 runs (617 atoms): 147 to 154 s each on one H100.", "HSE06 single point of the host alone in the dipole's cell, with a search for lower electronic states, in our DFT code (616 atoms): 108 s on one H200.", "r²SCAN relaxation of carriers that the clean core traps, in the dipole's cell, with a search for lower electronic states, in our DFT code, 2 runs (616 atoms): 59 to 102 s each on one H200.", "HSE06 single point of carriers that the clean core traps, in the dipole's cell, with a search for lower electronic states, in our DFT code (616 atoms): 102 s on one H200.", "dielectric-dependent r²SCAN hybrid single point of the defect in the dipole's cell, with a search for lower electronic states, in our DFT code (617 atoms): 179 s on one H100.", "dielectric-dependent r²SCAN hybrid single point of the host alone in the dipole's cell, with a search for lower electronic states, in our DFT code (616 atoms): 134 s on one H200.", "r²SCAN relaxation of the host alone in the perfect supercell, with a search for lower electronic states, in our DFT code (576 atoms): 41 s on one H100.", "r²SCAN relaxation of the defect in the perfect supercell, with a search for lower electronic states, in our DFT code, 15 runs (577 atoms): 62 to 213 s each on one H100.", "HSE06 single point of the defect in the perfect supercell, with a search for lower electronic states, in our DFT code, 2 runs (577 atoms): 121 to 126 s each on one H100.", "HSE06 single point of the host alone in the perfect supercell, with a search for lower electronic states, in our DFT code (576 atoms): 87 s on one H200.", "dielectric-dependent r²SCAN hybrid single point of the defect in the perfect supercell, with a search for lower electronic states, in our DFT code (577 atoms): 144 s on one H100.", "dielectric-dependent r²SCAN hybrid single point of the host alone in the perfect supercell, with a search for lower electronic states, in our DFT code (576 atoms): 114 s on one H200."]}